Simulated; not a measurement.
{"formula": "Sc2NiPdSb2", "space_group": "Pm", "property": "orbital make-up of the electronic states", "method": {"name": "r²SCAN, with Löwdin's projections of the states", "program": "our DFT code", "known_error": "In our tests on 61 crystals, our DFT code and VASP agreed within 0.05 eV on a centre and 1 point on a share nine times in ten, but another choice of orbitals often changes a share by 10 to 60% of itself, and typically moves a centre by 0.1 eV, or by 0.3 for an early metal's d and 0.7 for a metal's p."}, "notes": ["Our DFT code projects the states on free atoms' orbitals, made orthogonal by Löwdin's method, and our own script averages over energy, so counts and shares are approximate.", "A shell's centre is the mean energy of the middle 80% of its filled states, over all its element's atoms, and its marks are the means around their 10% and 90% points. Its count includes its share of the bonds, so a formally empty shell has one too.", "Energies are from the valence-band top, and states are counted down to −12 eV, or −17 for Sc 3d, Sb 5s and Sb 5p. A shell may have gaps between its marks, so its centre is a mean and needn't be a level. Weight in a distant band can pull a mark far out, and the centre too.", "The shares of the highest filled and the lowest empty state are means over any states that are degenerate with them. Those within 0.3 eV can differ, since a flatter band nearby can outweigh that state.", "The rest of the states lies in shells that aren't named, such as most elements' outer s, or in no orbital, as between the atoms. Most metals' empty p shells aren't projected on, so their neighbours' counts and shares take in part of that weight.", "The d shell of Sc is wide enough to take in part of the neighbours' states, so its weight in the filled states can be too high.", "These states are calculated without spin–orbit coupling, which would split Sb 5p."], "caution": "The crystal's structure or ground state is in some doubt; see the notes after the results.", "values": {"filled_shells": {"Sc 3d": {"electrons_per_atom": 1.9, "centre_eV": -2.53, "lower_mark_eV": -6.3, "upper_mark_eV": -0.8}, "Ni 3d": {"electrons_per_atom": 8.9, "centre_eV": -2.33, "lower_mark_eV": -3.5, "upper_mark_eV": -1.4}, "Pd 4d": {"electrons_per_atom": 9.3, "centre_eV": -4.16, "lower_mark_eV": -5.2, "upper_mark_eV": -2.6}, "Sb 5s": {"electrons_per_atom": 1.6, "centre_eV": -10.34, "lower_mark_eV": -11.0, "upper_mark_eV": -6.9}, "Sb 5p": {"electrons_per_atom": 3.9, "centre_eV": -3.6, "lower_mark_eV": -5.6, "upper_mark_eV": -1.3}}, "shares_within_0.3_eV_of_the_valence_band_top_percent": {"Sc 3d": 66, "Sb 5p": 19, "Ni 3d": 4, "Pd 4d": 2, "the rest": 8}, "shares_within_0.3_eV_of_the_conduction_band_bottom_percent": {"Sc 3d": 54, "Ni 3d": 19, "Sb 5p": 13, "Pd 4d": 6, "the rest": 7}, "shares_of_the_highest_filled_state_percent": {"Sc 3d": 78, "Sb 5p": 11, "Pd 4d": 1, "Ni 3d": 1, "the rest": 9}, "shares_of_the_lowest_empty_state_percent": {"Sc 3d": 52, "Ni 3d": 25, "Sb 5p": 12, "Pd 4d": 5, "the rest": 6}}, "structure": {"cell": {"a": 7.622, "b": 4.387, "c": 14.574, "beta": 99.81}, "sites": [["Sc", "1a", 0, 0, 0], ["Sc", "1a", 0.2441, 0, 0.751], ["Sc", "1a", 0.4924, 0, 0.502], ["Sc", "1a", 0.7467, 0, 0.2447], ["Sc", "1b", 0.0031, 0.5, 0.5034], ["Sc", "1b", 0.2461, 0.5, 0.2447], ["Sc", "1b", 0.5013, 0.5, 0.0024], ["Sc", "1b", 0.7577, 0.5, 0.7551], ["Ni", "1a", 0.1854, 0, 0.5652], ["Ni", "1a", 0.6874, 0, 0.0619], ["Ni", "1a", 0.9401, 0, 0.8156], ["Ni", "1b", 0.1864, 0.5, 0.0612], ["Pd", "1a", 0.4327, 0, 0.3095], ["Pd", "1b", 0.4369, 0.5, 0.8143], ["Pd", "1b", 0.6864, 0.5, 0.566], ["Pd", "1b", 0.9363, 0.5, 0.3103], ["Sb", "1a", 0.1238, 0, 0.3809], ["Sb", "1a", 0.3713, 0, 0.1183], ["Sb", "1a", 0.6349, 0, 0.879], ["Sb", "1a", 0.8832, 0, 0.631], ["Sb", "1b", 0.119, 0.5, 0.8784], ["Sb", "1b", 0.3644, 0.5, 0.6245], ["Sb", "1b", 0.6236, 0.5, 0.3756], ["Sb", "1b", 0.8731, 0.5, 0.1191]], "relaxed_in": "r²SCAN", "starting_structure": "a calculated one from the Open Quantum Materials Database"}, "ground_state": {"method": "r²SCAN", "program": "our DFT code", "energy_above_hull_meV_per_atom": 11, "magnetic_order": "none"}, "notes_on_the_results": {"notes": ["The remaining notes are on the crystal's structure and ground state.", "The ground state's band edges weren't searched for again with spin–orbit coupling, so its gap with that may be too wide.", "Without spin–orbit coupling, a narrow gap in r²SCAN of a compound of Sb, Te, Hg or Tl can be too wide as well as too narrow."]}, "run_times": {"this_property": ["Our DFT code, r²SCAN single point with density of states (24 atoms, 84 k-points, 416-point k-mesh for the density of states): 4.4 min on 16 vCPUs (AMD EPYC)."]}}